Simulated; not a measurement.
{"formula": "SrCaAl4", "space_group": "F-43m", "property": "optical response and colour of a metal", "method": {"name": "r²SCAN", "program": "dft", "known_error": "In our tests on 21 metals, its reflectance near 633 nm missed the measured one by 4 percentage points in the median, but by 19 to 28 in copper, TiN and AuAl₂, and in an earlier test by 38 in VN."}, "notes": ["The spectrum is that of independent particles, without local fields or spin–orbit coupling. The free electrons' damping isn't calculated, but taken as 0.1 eV. The transitions between bands are smeared by 0.1 eV, and their lifetimes, which would smooth peaks and dips, are left out.", "A reflectance is a flat surface's at normal incidence, and the colour is that of its mirror reflection in daylight. They and ε are means over polarisations. The film is free-standing and has that mean ε, and the sunlight is AM1.5G. The sphere is far smaller than the wavelength, and a value for a range is a mean over photon energy. The dip is the lowest clear local minimum from 390 to 750 nm, and its place is only rough.", "The lowest plasmon is taken as the first energy at which ε₁ rises through zero with an ε₂ under 2, or under 5 if that zero is sharp. The strongest peak of energy loss can lie far higher. Over 8 eV ε₁ often grazes zero, so the plasmon can be many eV wide, and another zero could have counted. Its energy hasn't been tested against measurement."], "structure": {"cell": {"a": 8.127}, "sites": [["Sr", "4a", 0, 0, 0], ["Ca", "4c", 0.25, 0.25, 0.25], ["Al", "16e", 0.6248, 0.6248, 0.6248]], "relaxed_in": "r²SCAN", "starting_structure": "a calculated one from the Materials Project"}, "values": {"unscreened_plasma_energy_of_free_electrons_eV": 5.56, "lowest_plasmon_eV": 12.84, "interband_onset_eV": null, "reflectance_percent": {"450 nm": 62, "550 nm": 52, "633 nm": 59, "650 nm": 60}, "permittivity_at_633_nm": {"ε1": -6.6, "ε2": 15}, "dip_in_reflectance": {"wavelength_nm": 520, "reflectance_percent": 50}, "interband_ε2": {"0.5 eV": 76, "0.75 eV": 38, "1 eV": 28, "1.25 eV": 17, "1.5 eV": 24, "2 eV": 15, "3 eV": 11, "5 eV": 4.5}, "plasmonic_quality_−ε1/ε2_at_633_nm": 0.43, "colour_CIELAB": {"L*": 79, "a*": 8, "b*": -6, "C*": 10}, "sunlight_absorbed_by_an_opaque_piece_percent": 34, "daylight_through_a_10_nm_film_percent": 29, "absorption_of_a_small_sphere_in_water_um2_per_um3": {"400 to 700 nm": 18, "700 to 1350 nm": 5.2}, "mean_interband_ε2_from_800_to_2500_nm": 31}, "ground_state": {"method": "r²SCAN", "program": "dft", "energy_above_hull_meV_per_atom": 18, "magnetic_order": "none"}, "notes_on_the_results": {"notes": ["With the transitions between bands, the lowest plasmon lies at 12.84 eV, where the mean ε₁ rises through zero and ε₂, with the free electrons' part, is 0.12.", "Up to 8 eV, the mean ε₂ of the transitions between bands has local peaks of 24 at 1.5 eV and 20 at 2.6 eV. It is already over 1 at 0.3 eV, the lowest energy that is looked at, so no onset is given. A clear window, in which it stays under 1 just above the plasmon, is looked for only where the plasmon lies under 5 eV.", "Between 0.5 and 5 eV, a small sphere of it in water absorbs with its most prominent peak at 2.27 eV, where its cross-section for each volume is 18 μm² per μm³ and ε is −2.5 + 14i. By 5 eV that cross-section has risen further, to 79. The sphere's plasmon needs ε₁ near −3.5 and a small ε₂."]}, "run_times": {"this_property": ["r²SCAN single point with independent-particle optics (6 atoms, 432 k-points, 67 bands, k·p interpolation between the k-points): 22 s on 4 vCPUs (AMD EPYC)."]}}